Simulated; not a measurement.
{"formula": "Cs2Pu(PO4)2", "space_group": "P-3m1", "property": "band gap", "method": {"name": "HSE06, without phonons or spin–orbit coupling", "program": "dft", "known_error": "We have no test on such magnets, and in our tests on four magnetic dioxides of actinides HSE06 missed the measured gap by 0.3 eV on average."}, "notes": ["Whether the gap is direct is judged in the zone of the magnetic cell, which is twice as large as the crystal's primitive cell and folds its bands.", "Spin–orbit coupling, which is left out, splits a partly filled f shell, and may change this gap markedly.", "The remaining notes are on the crystal's structure and ground state.", "A partly filled 5f shell has several states in r²SCAN, and a calculation can end in one that is up to 0.1 eV per atom above the lowest, with another gap and another ranking of the magnetic orders.", "r²SCAN puts the filled 5f levels of plutonium too high and the empty ones too low, so the real gap may be much wider than r²SCAN's, as it was by 1.5 to 2 eV in our tests of three dioxides.", "r²SCAN can choose the wrong magnetic order, or give one to a crystal that really has none."], "caution": "The crystal's structure or ground state is in some doubt; see the notes after the results.", "structure": {"cell": {"a": 5.714, "c": 9.344}, "sites": [["Cs", "2d", "1/3", "2/3", 0.3318], ["Pu", "1a", 0, 0, 0], ["P", "2d", "1/3", "2/3", 0.8089], ["O", "2d", "1/3", "2/3", 0.6475], ["O", "6i", 0.1863, 0.8137, 0.8662]], "relaxed_in": "r²SCAN", "starting_structure": "a guess, made by putting other elements into another crystal's structure, and relaxing or resizing it with learned potentials"}, "values": {"band_gap_eV": 3.21, "gap_type": "indirect", "least_direct_gap_eV": 3.3, "band_gap_with_spin_orbit_eV": null}, "ground_state": {"method": "r²SCAN", "program": "dft", "energy_above_hull_meV_per_atom": 0, "band_gap_eV": 1.51, "band_gap_with_spin_orbit_eV": 1.3, "magnetic_order": "antiferromagnetic"}, "notes_on_the_results": {"notes": ["HSE06 with spin–orbit coupling isn't set up here for magnets. The change that the coupling makes in r²SCAN would leave a gap of 3.00 eV, but what it does to this partly filled shell there needn't hold in HSE06.", "The remaining notes are on the crystal's structure and ground state.", "The crystal's relaxation began in space group P-3 with 13 atoms in the primitive cell, and ended within 0.03 Å of the higher symmetry of space group P-3m1.", "The ground state's moments on plutonium are the spins alone, without the orbital moments that spin–orbit coupling brings. The real moments on plutonium, and their order, may be quite different, or they may vanish.", "In its magnetic order, a distortion shifts atoms by up to 0.01 Å, which is averaged out in the structure that is given."]}, "run_times": {"this_property": ["HSE06 single point, 2 runs (26 atoms, 16 k-points, spin-polarised): 24 min to 1.9 h each on 32 vCPUs (Intel Xeon).", "PBEsol+U single point, 2 runs (26 atoms, 8 k-points, spin-polarised): 58 to 85 s each on 4 vCPUs (Intel Xeon).", "PBEsol+U search for the lowest filling of the orbitals (26 atoms, 8 k-points, spin-polarised, light settings): 3.3 min on 4 vCPUs (Intel Xeon).", "Together these used 75 vCPU-hours."]}}